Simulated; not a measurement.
{"formula": "Rb2Mg(SeO4)2·6H2O", "space_group": "P2_1/c", "property": "Bader charges", "method": {"name": "r²SCAN, with Bader's analysis of the density", "program": "our DFT code", "known_error": "In our tests on over 100 crystals, our DFT code's and VASP's mean charges of an element differed by 0.01 e in the median, and by about 0.3 e at most, in perchlorates, where our DFT code's match a calculation with all the electrons."}, "notes": ["Sites are numbered by element in the order of the structure's list, and are given only where an element's atoms differ by 0.05 e or more.", "A Bader charge is not an oxidation state: in a salt it's usually smaller, and in an alloy it also counts how the atoms share the space.", "Our own script averages the atoms' charges, and gives any maximum of the density on a bond between two like atoms of a non-metal or metalloid to those atoms.", "The remaining notes are on the crystal's structure and ground state.", "The gap in r²SCAN is typically 20 to 30% too narrow, by our tests."], "values": {"mean_charges_e": {"Rb": 0.9, "Mg": 1.78, "H": 0.64, "Se": 2.95, "O": -1.22}, "charges_of_unlike_sites_e": {"O1": -1.32, "O2": -1.16, "O3": -1.31, "O4": -1.15, "O5": -1.32, "O6": -1.16, "O7": -1.16}, "mean_basin_volumes_Å3": {"Rb": 27.6, "Mg": 4.6, "H": 1.7, "Se": 8.7, "O": 18.4}}, "structure": {"cell": {"a": 6.347, "b": 12.575, "c": 9.351, "beta": 104.96}, "sites": [["Rb", "4e", 0.3382, 0.1559, 0.6321], ["Mg", "2a", 0, 0, 0], ["H", "4e", -0.0057, 0.184, 0.8534], ["H", "4e", 0.0738, 0.5949, 0.7664], ["H", "4e", 0.0926, 0.1256, 0.24], ["H", "4e", 0.3152, 0.0885, 0.209], ["H", "4e", 0.3295, 0.6383, 0.5259], ["H", "4e", 0.3375, 0.5574, 0.401], ["Se", "4e", 0.2722, 0.6374, 0.0956], ["O", "4e", 0.0195, 0.109, 0.8336], ["O", "4e", 0.0407, 0.6801, 0.1258], ["O", "4e", 0.1631, 0.1079, 0.1615], ["O", "4e", 0.2258, 0.5677, 0.9423], ["O", "4e", 0.2889, 0.5655, 0.4919], ["O", "4e", 0.403, 0.5607, 0.2335], ["O", "4e", 0.4312, 0.7396, 0.0868]], "relaxed_in": "r²SCAN", "starting_structure": "a calculated one from the Materials Project"}, "ground_state": {"method": "r²SCAN", "program": "our DFT code", "energy_above_hull_meV_per_atom": 0, "magnetic_order": "none"}, "run_times": {"this_property": ["Our DFT code, r²SCAN single point with Bader charges (62 atoms, 63 k-points): 52 s on 16 vCPUs (Intel Xeon)."]}}